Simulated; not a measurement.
{"material": "amorphous P₀.₇Y₀.₃O₂.₂ on GaN", "family": "amorphous insulators on GaN and silicon carbide", "design": {"channel": "GaN", "host": "P", "guest": "Y", "share": 0.3, "nitrogen": 0}, "what": "one periodic stack of amorphous P₀.₇Y₀.₃O₂.₂ and GaN(0001), with two interfaces", "formula": "Ga120Y11H18N120O88P25", "method": "Quenched from the melt with the learned potential PET-MAD, and partly relaxed in r²SCAN with the channel's inner planes held. The barriers use this stack's line-up, HSE06 edges for the channel, and dielectric-dependent PBE0 edges for the vibrating glass. The channel is two mirrored halves, whose backs are capped with hydrogen and face each other across a gap.", "check_against_measurements": {"summary": "Barriers for holes were compared with 18 photoemission values from three groups, mostly of simple oxides on GaN. A change of insulator within one group's values was 0.63 eV off, against 1.03 eV for predicting no change, but among the metal oxides alone it was hardly better than predicting no change. Barriers for electrons failed the same check (1.6 eV off, no better than no change), and oxynitrides, the interface's own dipole and the other properties are unchecked.", "properties": {"barrier for holes": {"bar": "missed, with an error in a change of 0.63 eV, where 0.5 was allowed and predicting no change gives 1.03", "least_change_taken_as_resolved": "0.65 eV"}}, "failed": {"barrier for electrons": "an error in a change of 1.63 eV, against a bar of 0.50 and 1.60 for predicting no change"}}, "known_limit": "Against 12 measured cases on GaN and SiC, ten of this method's conduction edges were within about 0.8 eV, as often high as low. MgO's was about 3 eV too low, and that of an oxide of Al and Ti 1.5 eV too high. So a change in the barrier for electrons between insulators was no better than predicting none.", "caveats": ["By our own rule, a cell is partly crystallised if its cations' strongest Bragg peak is over half a perfect crystal's. Glassy ones have 0.15 to 0.4 of it, and some lie between.", "The hybrid's gaps of these glasses can miss those of real films by about 2 eV either way. Silica's is 9.9 eV against a measured 8.9 (Afanas'ev and Stesmans, 2000), and MgO's barriers on GaN are 2.3 eV for holes and 0.1 for electrons, against a measured 1.2 and 2.8 (Supardan and colleagues, 2019)."], "quench_ps": 13.8, "partly_crystallised": false, "strongest_bragg_peak_of_the_cations": 0.228, "barriers_ev": {"electrons": 3.783, "holes": 2.172}, "r2scan_gap_at_one_k_point_ev": 1.577, "largest_force_left_ev_angstrom": 0.076, "structure_from_learned_potential": {"lattice_angstrom": [[9.567, 5.524, 0.0], [-9.567, 5.524, 0.0], [0.0, 0.0, 49.46]], "sites_fractional": [["Ga", 0.9948, 0.5004, 0.5679], ["Ga", 0.1696, 0.8488, 0.5723], ["Ga", 0.0009, 0.0012, 0.5669], ["Ga", 0.1686, 0.3359, 0.5669], ["Ga", 0.3277, 0.6674, 0.5669], ["Ga", 0.321, 0.1497, 0.5683], ["Ga", 0.4925, 0.4967, 0.5683], ["Ga", 0.6665, 0.8318, 0.5665], ["Ga", 0.5013, 0.9974, 0.5654], ["Ga", 0.6604, 0.3295, 0.5653], ["Ga", 0.8306, 0.661, 0.5682], ["Ga", 0.8326, 0.1653, 0.5664], ["N", 0.1609, 0.6676, 0.5551], ["N", 0.337, 0.9945, 0.5528], ["N", 0.1645, 0.1674, 0.5541], ["N", 0.332, 0.5035, 0.5537], ["N", 0.4999, 0.8291, 0.5542], ["N", 0.4887, 0.3255, 0.5558], ["N", 0.6639, 0.662, 0.5557], ["N", 0.8323, 0.9987, 0.5531], ["N", 0.6674, 0.1663, 0.5539], ["N", 0.8288, 0.4972, 0.5532], ["N", 0.997, 0.831, 0.5563], ["N", 0.9993, 0.3342, 0.5554], ["Ga", 0.1657, 0.6674, 0.5158], ["Ga", 0.3328, 0.9983, 0.5145], ["Ga", 0.1666, 0.1669, 0.5148], ["Ga", 0.3333, 0.501, 0.5148], ["Ga", 0.4997, 0.8322, 0.5147], ["Ga", 0.4973, 0.3319, 0.5154], ["Ga", 0.6665, 0.6657, 0.5154], ["Ga", 0.8335, 0.9998, 0.5144], ["Ga", 0.6669, 0.1664, 0.5144], ["Ga", 0.8337, 0.5003, 0.5145], ["Ga", 0.0006, 0.8326, 0.5159], ["Ga", 0.0004, 0.3342, 0.5153], ["N", 0.0, 0.5, 0.5018], ["N", 0.1667, 0.8333, 0.5018], ["N", 0.0, 0.0, 0.5018], ["N", 0.1667, 0.3333, 0.5018], ["N", 0.3333, 0.6667, 0.5018], ["N", 0.3333, 0.1667, 0.5018], ["N", 0.5, 0.5, 0.5018], ["N", 0.6667, 0.8333, 0.5018], ["N", 0.5, 0.0, 0.5018], ["N", 0.6667, 0.3333, 0.5018], ["N", 0.8333, 0.6667, 0.5018], ["N", 0.8333, 0.1667, 0.5018], ["Ga", 0.0, 0.5, 0.4623], ["Ga", 0.1667, 0.8333, 0.4623], ["Ga", 0.0, 0.0, 0.4623], ["Ga", 0.1667, 0.3333, 0.4623], ["Ga", 0.3333, 0.6667, 0.4623], ["Ga", 0.3333, 0.1667, 0.4623], ["Ga", 0.5, 0.5, 0.4623], ["Ga", 0.6667, 0.8333, 0.4623], ["Ga", 0.5, 0.0, 0.4623], ["Ga", 0.6667, 0.3333, 0.4623], ["Ga", 0.8333, 0.6667, 0.4623], ["Ga", 0.8333, 0.1667, 0.4623], ["N", 0.1667, 0.6667, 0.4493], ["N", 0.3333, 1.0, 0.4493], ["N", 0.1667, 0.1667, 0.4493], ["N", 0.3333, 0.5, 0.4493], ["N", 0.5, 0.8333, 0.4493], ["N", 0.5, 0.3333, 0.4493], ["N", 0.6667, 0.6667, 0.4493], ["N", 0.8333, 1.0, 0.4493], ["N", 0.6667, 0.1667, 0.4493], ["N", 0.8333, 0.5, 0.4493], ["N", 0.0, 0.8333, 0.4493], ["N", 1.0, 0.3333, 0.4493], ["Ga", 0.1667, 0.6667, 0.4097], ["Ga", 0.3333, 1.0, 0.4097], ["Ga", 0.1667, 0.1667, 0.4097], ["Ga", 0.3333, 0.5, 0.4097], ["Ga", 0.5, 0.8333, 0.4097], ["Ga", 0.5, 0.3333, 0.4097], ["Ga", 0.6667, 0.6667, 0.4097], ["Ga", 0.8333, 1.0, 0.4097], ["Ga", 0.6667, 0.1667, 0.4097], ["Ga", 0.8333, 0.5, 0.4097], ["Ga", 0.0, 0.8333, 0.4097], ["Ga", 1.0, 0.3333, 0.4097], ["N", 0.0, 0.5, 0.3968], ["N", 0.1667, 0.8333, 0.3968], ["N", 0.0, 0.0, 0.3968], ["N", 0.1667, 0.3333, 0.3968], ["N", 0.3333, 0.6667, 0.3968], ["N", 0.3333, 0.1667, 0.3968], ["N", 0.5, 0.5, 0.3968], ["N", 0.6667, 0.8333, 0.3968], ["N", 0.5, 0.0, 0.3968], ["N", 0.6667, 0.3333, 0.3968], ["N", 0.8333, 0.6667, 0.3968], ["N", 0.8333, 0.1667, 0.3968], ["Ga", 0.0, 0.5, 0.3572], ["Ga", 0.1667, 0.8333, 0.3572], ["Ga", 0.0, 0.0, 0.3572], ["Ga", 0.1667, 0.3333, 0.3572], ["Ga", 0.3333, 0.6667, 0.3572], ["Ga", 0.3333, 0.1667, 0.3572], ["Ga", 0.5, 0.5, 0.3572], ["Ga", 0.6667, 0.8333, 0.3572], ["Ga", 0.5, 0.0, 0.3572], ["Ga", 0.6667, 0.3333, 0.3572], ["Ga", 0.8333, 0.6667, 0.3572], ["Ga", 0.8333, 0.1667, 0.3572], ["N", 0.1667, 0.6667, 0.3443], ["N", 0.3333, 1.0, 0.3443], ["N", 0.1667, 0.1667, 0.3443], ["N", 0.3333, 0.5, 0.3443], ["N", 0.5, 0.8333, 0.3443], ["N", 0.5, 0.3333, 0.3443], ["N", 0.6667, 0.6667, 0.3443], ["N", 0.8333, 1.0, 0.3443], ["N", 0.6667, 0.1667, 0.3443], ["N", 0.8333, 0.5, 0.3443], ["N", 0.0, 0.8333, 0.3443], ["N", 1.0, 0.3333, 0.3443], ["H", 0.3333, 1.0, 0.3237], ["H", 0.1667, 0.1667, 0.3237], ["H", 0.3333, 0.5, 0.3237], ["H", 0.5, 0.8333, 0.3237], ["H", 0.6667, 0.6667, 0.3237], ["H", 0.6667, 0.1667, 0.3237], ["H", 0.8333, 0.5, 0.3237], ["H", 0.0, 0.8333, 0.3237], ["H", 1.0, 0.3333, 0.3237], ["Ga", 0.0041, 0.5044, 0.0015], ["Ga", 0.1724, 0.8347, 0.9984], ["Ga", 0.006, 0.0037, 0.0026], ["Ga", 0.1711, 0.3392, 0.9989], ["Ga", 0.3365, 0.6676, 0.0042], ["Ga", 0.3354, 0.1701, 0.9994], ["Ga", 0.5046, 0.5031, 0.9963], ["Ga", 0.6792, 0.8387, 0.0005], ["Ga", 0.502, 0.0032, 0.003], ["Ga", 0.6668, 0.3341, 0.0025], ["Ga", 0.8379, 0.6663, 0.9993], ["Ga", 0.8339, 0.1709, 0.0029], ["N", 0.1697, 0.6699, 0.0145], ["N", 0.3346, 0.0023, 0.013], ["N", 0.17, 0.1739, 0.0129], ["N", 0.3394, 0.5001, 0.0128], ["N", 0.5081, 0.8365, 0.0124], ["N", 0.5029, 0.3392, 0.0128], ["N", 0.67, 0.6677, 0.012], ["N", 0.838, 0.0058, 0.0139], ["N", 0.6667, 0.1684, 0.0153], ["N", 0.8355, 0.498, 0.0135], ["N", 0.0053, 0.8349, 0.0128], ["N", 0.004, 0.3362, 0.0128], ["Ga", 0.1664, 0.6677, 0.0532], ["Ga", 0.3323, 0.0001, 0.0524], ["Ga", 0.1677, 0.1684, 0.0524], ["Ga", 0.3347, 0.4985, 0.0524], ["Ga", 0.5019, 0.834, 0.0529], ["Ga", 0.4999, 0.3346, 0.0521], ["Ga", 0.6665, 0.6655, 0.0517], ["Ga", 0.8338, 0.0003, 0.0532], ["Ga", 0.6666, 0.1673, 0.0539], ["Ga", 0.8337, 0.5, 0.0528], ["Ga", 0.0009, 0.8327, 0.0522], ["Ga", 0.0016, 0.3343, 0.0526], ["N", 0.0, 0.5, 0.0655], ["N", 0.1667, 0.8333, 0.0655], ["N", 0.0, 0.0, 0.0655], ["N", 0.1667, 0.3333, 0.0655], ["N", 0.3333, 0.6667, 0.0655], ["N", 0.3333, 0.1667, 0.0655], ["N", 0.5, 0.5, 0.0655], ["N", 0.6667, 0.8333, 0.0655], ["N", 0.5, 0.0, 0.0655], ["N", 0.6667, 0.3333, 0.0655], ["N", 0.8333, 0.6667, 0.0655], ["N", 0.8333, 0.1667, 0.0655], ["Ga", 0.0, 0.5, 0.105], ["Ga", 0.1667, 0.8333, 0.105], ["Ga", 0.0, 0.0, 0.105], ["Ga", 0.1667, 0.3333, 0.105], ["Ga", 0.3333, 0.6667, 0.105], ["Ga", 0.3333, 0.1667, 0.105], ["Ga", 0.5, 0.5, 0.105], ["Ga", 0.6667, 0.8333, 0.105], ["Ga", 0.5, 0.0, 0.105], ["Ga", 0.6667, 0.3333, 0.105], ["Ga", 0.8333, 0.6667, 0.105], ["Ga", 0.8333, 0.1667, 0.105], ["N", 0.1667, 0.6667, 0.118], ["N", 0.3333, 1.0, 0.118], ["N", 0.1667, 0.1667, 0.118], ["N", 0.3333, 0.5, 0.118], ["N", 0.5, 0.8333, 0.118], ["N", 0.5, 0.3333, 0.118], ["N", 0.6667, 0.6667, 0.118], ["N", 0.8333, 1.0, 0.118], ["N", 0.6667, 0.1667, 0.118], ["N", 0.8333, 0.5, 0.118], ["N", 0.0, 0.8333, 0.118], ["N", 1.0, 0.3333, 0.118], ["Ga", 0.1667, 0.6667, 0.1575], ["Ga", 0.3333, 1.0, 0.1575], ["Ga", 0.1667, 0.1667, 0.1575], ["Ga", 0.3333, 0.5, 0.1575], ["Ga", 0.5, 0.8333, 0.1575], ["Ga", 0.5, 0.3333, 0.1575], ["Ga", 0.6667, 0.6667, 0.1575], ["Ga", 0.8333, 1.0, 0.1575], ["Ga", 0.6667, 0.1667, 0.1575], ["Ga", 0.8333, 0.5, 0.1575], ["Ga", 0.0, 0.8333, 0.1575], ["Ga", 1.0, 0.3333, 0.1575], ["N", 0.0, 0.5, 0.1705], ["N", 0.1667, 0.8333, 0.1705], ["N", 0.0, 0.0, 0.1705], ["N", 0.1667, 0.3333, 0.1705], ["N", 0.3333, 0.6667, 0.1705], ["N", 0.3333, 0.1667, 0.1705], ["N", 0.5, 0.5, 0.1705], ["N", 0.6667, 0.8333, 0.1705], ["N", 0.5, 0.0, 0.1705], ["N", 0.6667, 0.3333, 0.1705], ["N", 0.8333, 0.6667, 0.1705], ["N", 0.8333, 0.1667, 0.1705], ["Ga", 0.0, 0.5, 0.21], ["Ga", 0.1667, 0.8333, 0.21], ["Ga", 0.0, 0.0, 0.21], ["Ga", 0.1667, 0.3333, 0.21], ["Ga", 0.3333, 0.6667, 0.21], ["Ga", 0.3333, 0.1667, 0.21], ["Ga", 0.5, 0.5, 0.21], ["Ga", 0.6667, 0.8333, 0.21], ["Ga", 0.5, 0.0, 0.21], ["Ga", 0.6667, 0.3333, 0.21], ["Ga", 0.8333, 0.6667, 0.21], ["Ga", 0.8333, 0.1667, 0.21], ["N", 0.1667, 0.6667, 0.223], ["N", 0.3333, 1.0, 0.223], ["N", 0.1667, 0.1667, 0.223], ["N", 0.3333, 0.5, 0.223], ["N", 0.5, 0.8333, 0.223], ["N", 0.5, 0.3333, 0.223], ["N", 0.6667, 0.6667, 0.223], ["N", 0.8333, 1.0, 0.223], ["N", 0.6667, 0.1667, 0.223], ["N", 0.8333, 0.5, 0.223], ["N", 0.0, 0.8333, 0.223], ["N", 1.0, 0.3333, 0.223], ["H", 0.3333, 1.0, 0.2436], ["H", 0.1667, 0.1667, 0.2436], ["H", 0.3333, 0.5, 0.2436], ["H", 0.5, 0.8333, 0.2436], ["H", 0.6667, 0.6667, 0.2436], ["H", 0.6667, 0.1667, 0.2436], ["H", 0.8333, 0.5, 0.2436], ["H", 0.0, 0.8333, 0.2436], ["H", 1.0, 0.3333, 0.2436], ["O", 0.7963, 0.1833, 0.9663], ["O", 0.0036, 0.0127, 0.9654], ["O", 0.5167, 0.4933, 0.7028], ["O", 0.9505, 0.4871, 0.6816], ["P", 0.5043, 0.6279, 0.8584], ["Y", 0.1463, 0.4582, 0.6728], ["O", 0.3037, 0.0627, 0.6867], ["O", 0.1567, 0.1307, 0.8142], ["O", 0.6692, 0.3446, 0.6027], ["O", 0.2283, 0.025, 0.5964], ["O", 0.0968, 0.5968, 0.7763], ["P", 0.8083, 0.812, 0.8606], ["O", 0.0462, 0.5263, 0.964], ["P", 0.2491, 0.2572, 0.7965], ["P", 0.2838, 0.9053, 0.7579], ["O", 0.0079, 0.1349, 0.7375], ["O", 0.7722, 0.0975, 0.7253], ["O", 0.8896, 0.5982, 0.7546], ["O", 0.6573, 0.7388, 0.8466], ["O", 0.3194, 0.6543, 0.9666], ["Y", 0.2872, 0.5775, 0.7704], ["O", 0.1963, 0.8256, 0.962], ["O", 0.6563, 0.4942, 0.9114], ["O", 0.5173, 0.512, 0.9587], ["O", 0.5662, 0.9476, 0.6497], ["P", 0.4885, 0.9949, 0.6316], ["O", 0.7106, 0.4483, 0.6924], ["Y", 0.3694, 0.8294, 0.9347], ["P", 0.8301, 0.9981, 0.6125], ["P", 0.7505, 0.4538, 0.7621], ["P", 0.401, 0.0861, 0.709], ["O", 0.8274, 0.1295, 0.6039], ["O", 0.1627, 0.628, 0.6457], ["O", 0.5794, 0.7515, 0.7017], ["O", 0.1726, 0.3881, 0.7477], ["O", 0.8702, 0.0565, 0.9297], ["O", 0.5603, 0.8412, 0.92], ["P", 0.3293, 0.4092, 0.6214], ["P", 0.4678, 0.6121, 0.7129], ["P", 0.7659, 0.5456, 0.8883], ["O", 0.5315, 0.0227, 0.9645], ["O", 0.881, 0.8351, 0.9284], ["O", 0.6468, 0.4721, 0.7406], ["P", 0.8029, 0.3964, 0.6733], ["O", 0.289, 0.9607, 0.786], ["P", 0.5501, 0.0718, 0.8508], ["O", 0.92, 0.8312, 0.8418], ["O", 0.4978, 0.2546, 0.7151], ["O", 0.5077, 0.6107, 0.8884], ["O", 0.4156, 0.7049, 0.8548], ["O", 0.202, 0.5889, 0.9245], ["O", 0.2494, 0.8933, 0.9077], ["O", 0.0002, 0.307, 0.7056], ["O", 0.9663, 0.0038, 0.6041], ["Y", 0.641, 0.971, 0.6905], ["O", 0.655, 0.1616, 0.9238], ["O", 0.5185, 0.1704, 0.8362], ["O", 0.1231, 0.7461, 0.6055], ["P", 0.2267, 0.7229, 0.6222], ["O", 0.7851, 0.7011, 0.8838], ["O", 0.4005, 0.2908, 0.7996], ["O", 0.521, 0.9402, 0.833], ["O", 0.8968, 0.0538, 0.6906], ["O", 0.4959, 0.0273, 0.7067], ["Y", 0.5739, 0.3901, 0.8248], ["O", 0.5245, 0.993, 0.6021], ["P", 0.3866, 0.7849, 0.8299], ["Y", 0.7159, 0.0246, 0.899], ["Y", 0.1448, 0.9275, 0.8218], ["P", 0.6614, 0.164, 0.9541], ["O", 0.7129, 0.4644, 0.8626], ["O", 0.4609, 0.4995, 0.8421], ["O", 0.3383, 0.2807, 0.6297], ["O", 0.3784, 0.1557, 0.9022], ["O", 0.9313, 0.4602, 0.605], ["O", 0.485, 0.1228, 0.6402], ["Y", 0.6286, 0.6789, 0.9277], ["Y", 0.2619, 0.0706, 0.6402], ["O", 0.3171, 0.483, 0.6459], ["O", 0.8555, 0.643, 0.9642], ["O", 0.2093, 0.1973, 0.7661], ["O", 0.7062, 0.4769, 0.7897], ["O", 0.1757, 0.3944, 0.9612], ["O", 0.0029, 0.7446, 0.7963], ["P", 0.1731, 0.257, 0.74], ["O", 0.4632, 0.5066, 0.6047], ["O", 0.3534, 0.8217, 0.753], ["O", 0.0592, 0.0148, 0.6606], ["O", 0.7343, 0.2425, 0.6746], ["O", 0.7572, 0.328, 0.7566], ["O", 0.22, 0.0002, 0.8645], ["O", 0.8143, 0.6093, 0.6054], ["O", 0.3379, 0.189, 0.9638], ["P", 0.181, 0.5308, 0.9528], ["O", 0.7014, 0.8617, 0.6041], ["O", 0.2379, 0.3872, 0.7994], ["O", 0.2596, 0.7938, 0.8358], ["O", 0.821, 0.9352, 0.8757], ["O", 0.323, 0.877, 0.6354], ["O", 0.4639, 0.6053, 0.7434], ["P", 0.5898, 0.414, 0.712], ["O", 0.1958, 0.3592, 0.6035], ["Y", 0.4788, 0.3092, 0.9355], ["P", 0.8782, 0.9469, 0.9463], ["P", 0.0289, 0.683, 0.7715], ["O", 0.4477, 0.0033, 0.8764], ["O", 0.045, 0.2382, 0.6556], ["P", 0.977, 0.0871, 0.662], ["O", 0.119, 0.8068, 0.7506], ["O", 0.9041, 0.5739, 0.8997], ["O", 0.6402, 0.2872, 0.9641], ["O", 0.4047, 0.7217, 0.805], ["O", 0.8348, 0.999, 0.6447], ["O", 0.3248, 0.0337, 0.7376], ["O", 0.6939, 0.1283, 0.8622], ["P", 0.3134, 0.0164, 0.8875], ["P", 0.8027, 0.4696, 0.6137], ["O", 0.7821, 0.4583, 0.6453], ["Y", 0.0097, 0.7167, 0.9354], ["P", 0.92, 0.1629, 0.7161], ["O", 0.2493, 0.2555, 0.7159], ["O", 0.7362, 0.8561, 0.9632], ["O", 0.3262, 0.5619, 0.7006], ["O", 0.3214, 0.6913, 0.6045]]}, "structure_after_r2scan": {"lattice_angstrom": [[9.567, 5.524, 0.0], [-9.567, 5.524, 0.0], [0.0, 0.0, 49.46]], "sites_fractional": [["Ga", 0.9933, 0.4986, 0.5678], ["Ga", 0.1678, 0.8461, 0.5722], ["Ga", 0.0005, 0.0001, 0.5673], ["Ga", 0.1672, 0.3355, 0.5666], ["Ga", 0.3268, 0.6664, 0.5668], ["Ga", 0.3191, 0.1472, 0.5682], ["Ga", 0.4908, 0.4951, 0.5682], ["Ga", 0.6657, 0.8309, 0.5666], ["Ga", 0.5, 0.9964, 0.5651], ["Ga", 0.659, 0.328, 0.565], ["Ga", 0.8291, 0.659, 0.5681], ["Ga", 0.8316, 0.1641, 0.5663], ["N", 0.1597, 0.6659, 0.555], ["N", 0.3356, 0.9928, 0.5526], ["N", 0.1634, 0.1667, 0.5542], ["N", 0.3313, 0.5029, 0.5535], ["N", 0.4994, 0.8284, 0.5541], ["N", 0.4873, 0.3243, 0.5557], ["N", 0.6627, 0.6608, 0.5558], ["N", 0.8319, 0.9976, 0.5532], ["N", 0.6666, 0.165, 0.5538], ["N", 0.8278, 0.496, 0.553], ["N", 0.9954, 0.8294, 0.5563], ["N", 0.9977, 0.3329, 0.5552], ["Ga", 0.1655, 0.6672, 0.5158], ["Ga", 0.3328, 0.9983, 0.5144], ["Ga", 0.1664, 0.1668, 0.5149], ["Ga", 0.3332, 0.501, 0.5147], ["Ga", 0.4997, 0.8322, 0.5147], ["Ga", 0.497, 0.3317, 0.5155], ["Ga", 0.6664, 0.6656, 0.5155], ["Ga", 0.8336, 0.9997, 0.5145], ["Ga", 0.6668, 0.1663, 0.5144], ["Ga", 0.8336, 0.5003, 0.5144], ["Ga", 0.0004, 0.8325, 0.516], ["Ga", 0.0001, 0.334, 0.5152], ["N", 0.0, 0.5, 0.5018], ["N", 0.1667, 0.8333, 0.5018], ["N", 0.0, 0.0, 0.5018], ["N", 0.1667, 0.3333, 0.5018], ["N", 0.3333, 0.6667, 0.5018], ["N", 0.3333, 0.1667, 0.5018], ["N", 0.5, 0.5, 0.5018], ["N", 0.6667, 0.8333, 0.5018], ["N", 0.5, 0.0, 0.5018], ["N", 0.6667, 0.3333, 0.5018], ["N", 0.8333, 0.6667, 0.5018], ["N", 0.8333, 0.1667, 0.5018], ["Ga", 0.0, 0.5, 0.4623], ["Ga", 0.1667, 0.8333, 0.4623], ["Ga", 0.0, 0.0, 0.4623], ["Ga", 0.1667, 0.3333, 0.4623], ["Ga", 0.3333, 0.6667, 0.4623], ["Ga", 0.3333, 0.1667, 0.4623], ["Ga", 0.5, 0.5, 0.4623], ["Ga", 0.6667, 0.8333, 0.4623], ["Ga", 0.5, 0.0, 0.4623], ["Ga", 0.6667, 0.3333, 0.4623], ["Ga", 0.8333, 0.6667, 0.4623], ["Ga", 0.8333, 0.1667, 0.4623], ["N", 0.1667, 0.6667, 0.4493], ["N", 0.3333, 1.0, 0.4493], ["N", 0.1667, 0.1667, 0.4493], ["N", 0.3333, 0.5, 0.4493], ["N", 0.5, 0.8333, 0.4493], ["N", 0.5, 0.3333, 0.4493], ["N", 0.6667, 0.6667, 0.4493], ["N", 0.8333, 1.0, 0.4493], ["N", 0.6667, 0.1667, 0.4493], ["N", 0.8333, 0.5, 0.4493], ["N", 0.0, 0.8333, 0.4493], ["N", 1.0, 0.3333, 0.4493], ["Ga", 0.1667, 0.6667, 0.4097], ["Ga", 0.3333, 1.0, 0.4097], ["Ga", 0.1667, 0.1667, 0.4097], ["Ga", 0.3333, 0.5, 0.4097], ["Ga", 0.5, 0.8333, 0.4097], ["Ga", 0.5, 0.3333, 0.4097], ["Ga", 0.6667, 0.6667, 0.4097], ["Ga", 0.8333, 1.0, 0.4097], ["Ga", 0.6667, 0.1667, 0.4097], ["Ga", 0.8333, 0.5, 0.4097], ["Ga", 0.0, 0.8333, 0.4097], ["Ga", 1.0, 0.3333, 0.4097], ["N", 0.0, 0.5, 0.3968], ["N", 0.1667, 0.8333, 0.3968], ["N", 0.0, 0.0, 0.3968], ["N", 0.1667, 0.3333, 0.3968], ["N", 0.3333, 0.6667, 0.3968], ["N", 0.3333, 0.1667, 0.3968], ["N", 0.5, 0.5, 0.3968], ["N", 0.6667, 0.8333, 0.3968], ["N", 0.5, 0.0, 0.3968], ["N", 0.6667, 0.3333, 0.3968], ["N", 0.8333, 0.6667, 0.3968], ["N", 0.8333, 0.1667, 0.3968], ["Ga", 0.0, 0.5, 0.3572], ["Ga", 0.1667, 0.8333, 0.3572], ["Ga", 0.0, 0.0, 0.3572], ["Ga", 0.1667, 0.3333, 0.3572], ["Ga", 0.3333, 0.6667, 0.3572], ["Ga", 0.3333, 0.1667, 0.3572], ["Ga", 0.5, 0.5, 0.3572], ["Ga", 0.6667, 0.8333, 0.3572], ["Ga", 0.5, 0.0, 0.3572], ["Ga", 0.6667, 0.3333, 0.3572], ["Ga", 0.8333, 0.6667, 0.3572], ["Ga", 0.8333, 0.1667, 0.3572], ["N", 0.1667, 0.6667, 0.3443], ["N", 0.3333, 1.0, 0.3443], ["N", 0.1667, 0.1667, 0.3443], ["N", 0.3333, 0.5, 0.3443], ["N", 0.5, 0.8333, 0.3443], ["N", 0.5, 0.3333, 0.3443], ["N", 0.6667, 0.6667, 0.3443], ["N", 0.8333, 1.0, 0.3443], ["N", 0.6667, 0.1667, 0.3443], ["N", 0.8333, 0.5, 0.3443], ["N", 0.0, 0.8333, 0.3443], ["N", 1.0, 0.3333, 0.3443], ["H", 0.3333, 1.0, 0.3237], ["H", 0.1667, 0.1667, 0.3237], ["H", 0.3333, 0.5, 0.3237], ["H", 0.5, 0.8333, 0.3237], ["H", 0.6667, 0.6667, 0.3237], ["H", 0.6667, 0.1667, 0.3237], ["H", 0.8333, 0.5, 0.3237], ["H", 0.0, 0.8333, 0.3237], ["H", 1.0, 0.3333, 0.3237], ["Ga", 0.004, 0.5048, 0.0011], ["Ga", 0.1724, 0.8352, 0.9978], ["Ga", 0.0059, 0.0038, 0.0021], ["Ga", 0.171, 0.34, 0.9985], ["Ga", 0.3363, 0.668, 0.0037], ["Ga", 0.3353, 0.1702, 0.9989], ["Ga", 0.505, 0.5037, 0.9958], ["Ga", 0.6792, 0.8387, 0.0001], ["Ga", 0.5015, 0.003, 0.0027], ["Ga", 0.6664, 0.3343, 0.0021], ["Ga", 0.8379, 0.6667, 0.9988], ["Ga", 0.8334, 0.1711, 0.0025], ["N", 0.1698, 0.6702, 0.0143], ["N", 0.3346, 0.0024, 0.0129], ["N", 0.17, 0.1743, 0.0125], ["N", 0.3394, 0.5006, 0.0125], ["N", 0.5082, 0.8366, 0.0122], ["N", 0.5029, 0.3396, 0.0125], ["N", 0.6702, 0.6683, 0.0118], ["N", 0.8381, 0.0062, 0.0136], ["N", 0.6665, 0.1686, 0.0151], ["N", 0.8356, 0.4983, 0.0132], ["N", 0.0055, 0.8354, 0.0126], ["N", 0.0037, 0.3363, 0.0126], ["Ga", 0.1664, 0.6679, 0.053], ["Ga", 0.3321, 0.0001, 0.0523], ["Ga", 0.1677, 0.1686, 0.0522], ["Ga", 0.3347, 0.4986, 0.0522], ["Ga", 0.5019, 0.834, 0.0527], ["Ga", 0.4999, 0.3348, 0.0519], ["Ga", 0.6665, 0.6655, 0.0516], ["Ga", 0.8338, 0.0005, 0.053], ["Ga", 0.6665, 0.1674, 0.0538], ["Ga", 0.8337, 0.5, 0.0526], ["Ga", 0.001, 0.8328, 0.052], ["Ga", 0.0015, 0.3342, 0.0525], ["N", 0.0, 0.5, 0.0655], ["N", 0.1667, 0.8333, 0.0655], ["N", 0.0, 0.0, 0.0655], ["N", 0.1667, 0.3333, 0.0655], ["N", 0.3333, 0.6667, 0.0655], ["N", 0.3333, 0.1667, 0.0655], ["N", 0.5, 0.5, 0.0655], ["N", 0.6667, 0.8333, 0.0655], ["N", 0.5, 0.0, 0.0655], ["N", 0.6667, 0.3333, 0.0655], ["N", 0.8333, 0.6667, 0.0655], ["N", 0.8333, 0.1667, 0.0655], ["Ga", 0.0, 0.5, 0.105], ["Ga", 0.1667, 0.8333, 0.105], ["Ga", 0.0, 0.0, 0.105], ["Ga", 0.1667, 0.3333, 0.105], ["Ga", 0.3333, 0.6667, 0.105], ["Ga", 0.3333, 0.1667, 0.105], ["Ga", 0.5, 0.5, 0.105], ["Ga", 0.6667, 0.8333, 0.105], ["Ga", 0.5, 0.0, 0.105], ["Ga", 0.6667, 0.3333, 0.105], ["Ga", 0.8333, 0.6667, 0.105], ["Ga", 0.8333, 0.1667, 0.105], ["N", 0.1667, 0.6667, 0.118], ["N", 0.3333, 1.0, 0.118], ["N", 0.1667, 0.1667, 0.118], ["N", 0.3333, 0.5, 0.118], ["N", 0.5, 0.8333, 0.118], ["N", 0.5, 0.3333, 0.118], ["N", 0.6667, 0.6667, 0.118], ["N", 0.8333, 1.0, 0.118], ["N", 0.6667, 0.1667, 0.118], ["N", 0.8333, 0.5, 0.118], ["N", 0.0, 0.8333, 0.118], ["N", 1.0, 0.3333, 0.118], ["Ga", 0.1667, 0.6667, 0.1575], ["Ga", 0.3333, 1.0, 0.1575], ["Ga", 0.1667, 0.1667, 0.1575], ["Ga", 0.3333, 0.5, 0.1575], ["Ga", 0.5, 0.8333, 0.1575], ["Ga", 0.5, 0.3333, 0.1575], ["Ga", 0.6667, 0.6667, 0.1575], ["Ga", 0.8333, 1.0, 0.1575], ["Ga", 0.6667, 0.1667, 0.1575], ["Ga", 0.8333, 0.5, 0.1575], ["Ga", 0.0, 0.8333, 0.1575], ["Ga", 1.0, 0.3333, 0.1575], ["N", 0.0, 0.5, 0.1705], ["N", 0.1667, 0.8333, 0.1705], ["N", 0.0, 0.0, 0.1705], ["N", 0.1667, 0.3333, 0.1705], ["N", 0.3333, 0.6667, 0.1705], ["N", 0.3333, 0.1667, 0.1705], ["N", 0.5, 0.5, 0.1705], ["N", 0.6667, 0.8333, 0.1705], ["N", 0.5, 0.0, 0.1705], ["N", 0.6667, 0.3333, 0.1705], ["N", 0.8333, 0.6667, 0.1705], ["N", 0.8333, 0.1667, 0.1705], ["Ga", 0.0, 0.5, 0.21], ["Ga", 0.1667, 0.8333, 0.21], ["Ga", 0.0, 0.0, 0.21], ["Ga", 0.1667, 0.3333, 0.21], ["Ga", 0.3333, 0.6667, 0.21], ["Ga", 0.3333, 0.1667, 0.21], ["Ga", 0.5, 0.5, 0.21], ["Ga", 0.6667, 0.8333, 0.21], ["Ga", 0.5, 0.0, 0.21], ["Ga", 0.6667, 0.3333, 0.21], ["Ga", 0.8333, 0.6667, 0.21], ["Ga", 0.8333, 0.1667, 0.21], ["N", 0.1667, 0.6667, 0.223], ["N", 0.3333, 1.0, 0.223], ["N", 0.1667, 0.1667, 0.223], ["N", 0.3333, 0.5, 0.223], ["N", 0.5, 0.8333, 0.223], ["N", 0.5, 0.3333, 0.223], ["N", 0.6667, 0.6667, 0.223], ["N", 0.8333, 1.0, 0.223], ["N", 0.6667, 0.1667, 0.223], ["N", 0.8333, 0.5, 0.223], ["N", 0.0, 0.8333, 0.223], ["N", 1.0, 0.3333, 0.223], ["H", 0.3333, 1.0, 0.2436], ["H", 0.1667, 0.1667, 0.2436], ["H", 0.3333, 0.5, 0.2436], ["H", 0.5, 0.8333, 0.2436], ["H", 0.6667, 0.6667, 0.2436], ["H", 0.6667, 0.1667, 0.2436], ["H", 0.8333, 0.5, 0.2436], ["H", 0.0, 0.8333, 0.2436], ["H", 1.0, 0.3333, 0.2436], ["O", 0.7936, 0.1811, 0.9659], ["O", 0.0023, 0.0093, 0.9649], ["O", 0.5182, 0.4946, 0.7023], ["O", 0.9477, 0.4831, 0.6806], ["P", 0.501, 0.6222, 0.8578], ["Y", 0.1455, 0.4532, 0.6735], ["O", 0.2965, 0.0572, 0.6861], ["O", 0.1515, 0.1244, 0.8094], ["O", 0.6665, 0.3415, 0.6023], ["O", 0.2226, 0.0187, 0.5957], ["O", 0.0944, 0.5924, 0.7756], ["P", 0.8035, 0.8083, 0.86], ["O", 0.0457, 0.5267, 0.9637], ["P", 0.2512, 0.2564, 0.7937], ["P", 0.2791, 0.9003, 0.757], ["O", 0.0065, 0.1379, 0.7381], ["O", 0.7658, 0.0891, 0.7258], ["O", 0.8861, 0.5935, 0.7543], ["O", 0.6541, 0.7302, 0.8454], ["O", 0.3197, 0.6565, 0.966], ["Y", 0.2884, 0.5792, 0.7693], ["O", 0.1941, 0.8253, 0.9614], ["O", 0.6552, 0.492, 0.9108], ["O", 0.5162, 0.511, 0.9581], ["O", 0.5634, 0.9468, 0.649], ["P", 0.4832, 0.9931, 0.6314], ["O", 0.7046, 0.4379, 0.692], ["Y", 0.3673, 0.8292, 0.9335], ["P", 0.8275, 0.9982, 0.6129], ["P", 0.7485, 0.4461, 0.7611], ["P", 0.3955, 0.0834, 0.7082], ["O", 0.8241, 0.1286, 0.6038], ["O", 0.1631, 0.6213, 0.6454], ["O", 0.5836, 0.7538, 0.7011], ["O", 0.1737, 0.3935, 0.7456], ["O", 0.8708, 0.0562, 0.9293], ["O", 0.5587, 0.8414, 0.9193], ["P", 0.3225, 0.4041, 0.6209], ["P", 0.471, 0.6153, 0.7124], ["P", 0.7654, 0.5433, 0.8878], ["O", 0.5286, 0.0214, 0.9643], ["O", 0.8786, 0.8342, 0.9277], ["O", 0.6438, 0.4669, 0.7403], ["P", 0.8001, 0.3901, 0.6729], ["O", 0.2846, 0.9557, 0.785], ["P", 0.5461, 0.0674, 0.8508], ["O", 0.9177, 0.8345, 0.8413], ["O", 0.4847, 0.252, 0.7145], ["O", 0.5066, 0.608, 0.8878], ["O", 0.4131, 0.6997, 0.8539], ["O", 0.2007, 0.5875, 0.924], ["O", 0.242, 0.8899, 0.9069], ["O", 0.9889, 0.302, 0.7057], ["O", 0.9642, 0.0047, 0.6044], ["Y", 0.639, 0.9713, 0.6898], ["O", 0.6508, 0.1601, 0.9237], ["O", 0.513, 0.1652, 0.8363], ["O", 0.1212, 0.7405, 0.6054], ["P", 0.2252, 0.7185, 0.6222], ["O", 0.7844, 0.6985, 0.8831], ["O", 0.4007, 0.2877, 0.7986], ["O", 0.5174, 0.937, 0.8328], ["O", 0.8945, 0.0507, 0.6912], ["O", 0.4949, 0.0304, 0.7055], ["Y", 0.5718, 0.3847, 0.8243], ["O", 0.518, 0.9925, 0.6019], ["P", 0.3836, 0.7815, 0.8295], ["Y", 0.7161, 0.0266, 0.8989], ["Y", 0.1415, 0.9253, 0.8206], ["P", 0.6584, 0.1628, 0.954], ["O", 0.7131, 0.4629, 0.8621], ["O", 0.4557, 0.4929, 0.8416], ["O", 0.3243, 0.2693, 0.6269], ["O", 0.3757, 0.1532, 0.9016], ["O", 0.928, 0.4564, 0.6047], ["O", 0.4775, 0.1199, 0.64], ["Y", 0.6268, 0.6779, 0.927], ["Y", 0.2527, 0.0629, 0.6396], ["O", 0.3141, 0.4737, 0.6464], ["O", 0.8529, 0.6433, 0.9636], ["O", 0.2263, 0.2095, 0.7622], ["O", 0.7042, 0.4627, 0.7892], ["O", 0.176, 0.3958, 0.9608], ["O", 0.0003, 0.7404, 0.7958], ["P", 0.1718, 0.2616, 0.7377], ["O", 0.4578, 0.5013, 0.6046], ["O", 0.3494, 0.8178, 0.7515], ["O", 0.0517, 0.0081, 0.6604], ["O", 0.7338, 0.2363, 0.6733], ["O", 0.758, 0.324, 0.7537], ["O", 0.2202, 0.0013, 0.8633], ["O", 0.8114, 0.6053, 0.6052], ["O", 0.3379, 0.1854, 0.9632], ["P", 0.1809, 0.5323, 0.9526], ["O", 0.7001, 0.8615, 0.6042], ["O", 0.2391, 0.3855, 0.797], ["O", 0.2562, 0.7896, 0.8353], ["O", 0.809, 0.928, 0.8752], ["O", 0.3188, 0.8729, 0.6354], ["O", 0.4664, 0.607, 0.7429], ["P", 0.5862, 0.4104, 0.7116], ["O", 0.1911, 0.3654, 0.6031], ["Y", 0.4759, 0.3081, 0.9348], ["P", 0.8766, 0.9455, 0.9459], ["P", 0.0256, 0.6779, 0.771], ["O", 0.443, 0.998, 0.8764], ["O", 0.0423, 0.2345, 0.6558], ["P", 0.9732, 0.0838, 0.6626], ["O", 0.1143, 0.8007, 0.7499], ["O", 0.9042, 0.5733, 0.8992], ["O", 0.6388, 0.2869, 0.9639], ["O", 0.4026, 0.7217, 0.8042], ["O", 0.8306, 0.9994, 0.6451], ["O", 0.3189, 0.0272, 0.7366], ["O", 0.6902, 0.1246, 0.862], ["P", 0.3093, 0.014, 0.8869], ["P", 0.7996, 0.4657, 0.6136], ["O", 0.7773, 0.4522, 0.6451], ["Y", 0.0072, 0.7174, 0.9348], ["P", 0.9137, 0.1591, 0.7167], ["O", 0.2342, 0.2571, 0.7118], ["O", 0.7345, 0.8555, 0.9627], ["O", 0.3305, 0.5681, 0.6999], ["O", 0.3219, 0.6911, 0.6042]]}, "definitions": "The barrier for holes is the channel's valence edge less the insulator's, and that for electrons is the insulator's conduction edge less the channel's. By our own rule, the glass's valence edge passes over one filled level for every 20 anions, which in oxides usually puts it 0.2 to 0.7 eV under the highest, and with nitrogen can put it further. Its conduction edge passes over up to as many empty levels that are spread over fewer than ten atoms.", "run_times": ["r²SCAN and HSE06 on the channel's crystal (4 atoms): 11 s on 16 vCPUs (Intel Xeon).", "melt, quench and vibrations of the glass with PET-MAD, 6 runs (109 atoms): 1,951 to 2,861 s each on 4 vCPUs (AMD EPYC).", "r²SCAN relaxation of the glass in the DFT code, 6 runs (109 atoms): 300 to 1,127 s each on 16 vCPUs (AMD EPYC, Intel Xeon).", "levels of the glass in the DFT code, once with HSE06 and twice with dielectric-dependent PBE0, 6 runs (109 atoms): 216 to 643 s each on 16 vCPUs (AMD EPYC, Intel Xeon).", "melt and quench of the insulator on the channel with PET-MAD, 10 runs (292 atoms): 1,308 to 1,960 s each on 16 vCPUs (AMD EPYC).", "r²SCAN relaxation of the stack in the DFT code, 10 runs (382 atoms): 491 to 900 s each on 16 vCPUs (AMD EPYC, Intel Xeon)."]}